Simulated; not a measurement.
{"formula": "La2Ag3ZnGa4", "space_group": "P-4m2", "property": "plasma frequency and Fermi velocity", "method": {"name": "r²SCAN", "program": "The DFT code and BoltzTraP2 26.3.1", "known_error": "In our tests on 28 metals, its plasma frequencies missed the measured ones by 13% in the median and were mostly too high, most of all in the magnets Fe and FeSn, at 1.7 and 2.6 times the measured."}, "notes": ["BoltzTraP2 interpolated the bands from 654 irreducible k-points. The sums over the Fermi surface are at 300 K, without spin–orbit coupling. The plasma frequency is Drude's, unscreened. All electrons are taken to have one mean free path λ, which isn't calculated. Correlations that make electrons heavier are left out."], "values": {"plasma_frequency_eV": 4.84, "rms_fermi_velocity_1e5_m_per_s": 6.41, "resistivity_times_mean_free_path_1e-16_ohm_m2": 14.1, "lowest_plasma_frequency_eV": 4.05, "highest_plasma_frequency_eV": 5.18, "resistivity_times_mean_free_path_along_best_axis_1e-16_ohm_m2": 12.3, "resistivity_times_mean_free_path_along_worst_axis_1e-16_ohm_m2": 19.9}, "structure": {"cell": {"a": 4.407, "c": 10.725}, "sites": [["La", "2g", 0, 0.5, 0.2473], ["Ag", "1a", 0, 0, 0], ["Ag", "2g", 0, 0.5, 0.632], ["Zn", "1b", 0.5, 0.5, 0], ["Ga", "1c", 0.5, 0.5, 0.5], ["Ga", "1d", 0, 0, 0.5], ["Ga", "2g", 0, 0.5, 0.8695]], "relaxed_in": "r²SCAN", "starting_structure": "a calculated one from the Alexandria database"}, "ground_state": {"method": "r²SCAN", "program": "dft", "energy_above_hull_meV_per_atom": 63, "magnetic_order": "none"}, "notes_on_the_results": {"notes": ["The plasma frequency is 5.18 eV in the ab plane and 4.05 along c, with a root mean square of 4.84. On their own k-mesh, these sums have 0.45 states per eV and atom at the Fermi level.", "The resistivity times λ is 12.3 × 10⁻¹⁶ Ω m² in the ab plane and 19.9 along c, with a harmonic mean of 14.1."]}, "run_times": {"this_property": ["r²SCAN single point with band energies (10 atoms, 256 k-points, bands at 50 k-points): 39 s on 4 vCPUs (AMD EPYC).", "r²SCAN single point with band energies, 6 runs (10 atoms, 256 k-points): from 14 s (bands at 105 k-points) to 45 s (bands at 320 k-points) on 16 vCPUs (AMD EPYC), summing to 3.0 min.", "BoltzTraP2, band interpolation and Boltzmann transport, 4 runs (10 atoms, 6 bands): from 5 s (105 irreducible k-points) to 8 s (654 irreducible k-points) on 4 vCPUs (AMD EPYC), summing to 25 s.", "Together these used 51 vCPU-minutes."]}}